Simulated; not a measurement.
{"formula": "BaPt2Si2", "space_group": "Fddd", "property": "electric field gradients and quadrupole couplings", "method": {"name": "r²SCAN", "program": "dft", "known_error": "These runs use's own PAW data, which differ from the ground state's."}, "notes": ["The gradients are for atoms at rest. Vzz is the tensor's principal value of largest size. A coupling is the size of eQVzz/h, for the isotope's tabulated quadrupole moment Q (Stone, IAEA, INDC(NDS)-0833, 2021).", "Spin–orbit coupling is left out, which can move the gradients at and beside Pt. In our tests it moved some heavy elements' by next to nothing, and Bi's in Bi₂Se₃ by over half.", "We haven't compared a gradient at Pt with measurement, so the known error doesn't cover it."], "caution": "Some of these results are doubtful; see the notes after them.", "values": {"sites": {"Ba": {"Vzz_1e21_V_per_m2": 4.13, "asymmetry": 0.61, "isotope": "137Ba", "quadrupole_coupling_size_MHz": 23.6, "highest_NQR_line_MHz": 12.5}, "Pt": {"Vzz_1e21_V_per_m2": 6.86, "asymmetry": 0.84, "Vzz_axis": "at 47° to its shortest bond (to Si)"}, "Si": {"Vzz_1e21_V_per_m2": 3.7, "asymmetry": 0.45}}}, "structure": {"origin_choice": 2, "cell": {"a": 6.933, "b": 11.048, "c": 11.443}, "sites": [["Ba", "8a", 0.125, 0.125, 0.125], ["Pt", "16f", 0.125, 0.4909, 0.125], ["Si", "16g", 0.125, 0.125, 0.4557]], "relaxed_in": "r²SCAN", "starting_structure": "a calculated one from the Open Quantum Materials Database"}, "ground_state": {"method": "r²SCAN", "program": "dft", "energy_above_hull_meV_per_atom": 81, "magnetic_order": "none"}, "notes_on_the_results": {"notes": ["By Löwdin's projections in the DFT code, Pt's d orbitals hold 8.97 electrons, and dxy + dx²−y² − (dxz + dyz)/2 − dz² is +0.03, with z along the axis of Vzz. These counts move charge from anions to cations, so they compare only between sites with like neighbours, and to about 0.03 electron. A positive imbalance makes Vzz more positive, but uneven p orbitals, which aren't counted, often outweigh it.", "The gradient at Pt is what is left of large parts that cancel.", "At Ba and Si, a coarser mesh of k-points may change the gradient by up to a quarter, or by 0.04 × 10²¹ V/m² where it is small.", "Where the asymmetry is near 1, Vzz's sign and axis say little.", "The remaining notes are on the crystal's structure and ground state.", "The crystal lies 81 meV per atom above another structure of this formula, one built by analogy with a form of BaRu₂Ge₂, in space group C2/c."]}, "run_times": {"this_property": ["r²SCAN single point with electric field gradients (10 atoms, 1,920 k-points): 77 s on 4 vCPUs (Intel Xeon).", "r²SCAN single point with electric field gradients on a coarser k-mesh as a check (10 atoms, 864 k-points): 81 s on 4 vCPUs (Intel Xeon).", "r²SCAN single point (10 atoms, 8×8×8 k-mesh): 11 s on 16 vCPUs (AMD EPYC).", "Together these used 13 vCPU-minutes."]}}